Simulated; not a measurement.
{"formula": "NaAg2PuBr6", "space_group": "R-3", "property": "magnetic ground state among collinear orders", "method": {"name": "r²SCAN+rVV10", "program": "dft", "known_error": "On compounds of Ce, Yb and the actinides in our tests, it told rightly whether a magnet has a net moment or is an antiferromagnet in 29 of 41, and gave moments to 30 of 43 that have no magnetic order."}, "notes": ["The moments are spins alone, and a site's is that within a sphere whose radius is about 0.4 of its atom's shortest bond.", "The values with spin–orbit coupling rest on a further run, with no atom moved and the spins started along c. All the others leave it out. A small change in an actinide's spin doesn't show that the coupling matters little.", "A partly filled 5f shell has several states in r²SCAN, and a calculation can end in one that is up to 0.1 eV per atom above the lowest, with another gap and another ranking of the magnetic orders.", "The moments on plutonium are the spins alone, without the orbital moment, which opposes the spin and is usually as large or larger. The real moments on plutonium, and their order, may be quite different, or they may vanish. With five 5f electrons plutonium's real moment is about 1 μB at most, and with six it is zero, so a larger spin here doesn't mean a larger real moment.", "r²SCAN puts the filled 5f levels of plutonium too high and the empty ones too low, so the real gap may be much wider than r²SCAN's, as it was by 1.5 to 2 eV in our tests of three dioxides.", "With spin–orbit coupling a gap in r²SCAN+rVV10 is usually too narrow, so it needn't be nearer the real one than the gap without."], "caution": "Some of these results are doubtful; see the notes after them.", "values": {"magnetic_order": "ferromagnetic", "kind_of_order_is_decided_in_this_method": false, "net_moment_μB_per_formula_unit": 5.0, "magnetisation_T": 0.2, "site_moments_μB": {"Pu": 4.81}, "with_spin_orbit": {"sizes_of_spin_moments_μB": {"Pu": 4.64}, "net_spin_moment_μB_per_formula_unit": 4.86}, "without_it_on_the_same_k_points": {"sizes_of_spin_moments_μB": {"Pu": 4.81}, "net_spin_moment_μB_per_formula_unit": 5.0}, "list_of_orders_from_another_structure_or_filling": [{"order": "parallel spins with another filling of the orbitals", "energy_meV_per_magnetic_atom": -15.2}, {"order": "spins opposed in all of the Pu–Pu pairs at 7.01 Å and none at 7.93 Å", "energy_meV_per_magnetic_atom": -13.7}, {"order": "spins opposed in half of the Pu–Pu pairs at 7.01 Å and all at 7.93 Å", "energy_meV_per_magnetic_atom": -11.2}, {"order": "spins opposed in none of the Pu–Pu pairs at 7.01 Å and all at 7.93 Å", "energy_meV_per_magnetic_atom": -11.1}, {"order": "parallel spins", "energy_meV_per_magnetic_atom": 0}]}, "structure": {"cell": {"a": 7.023, "c": 20.478}, "sites": [["Na", "3a", 0, 0, 0], ["Ag", "6c", 0, 0, 0.1704], ["Pu", "3b", 0, 0, 0.5], ["Br", "18f", 0.0002, 0.3332, 0.5822]], "relaxed_in": "r²SCAN+rVV10", "starting_structure": "a calculated one from the Alexandria database"}, "ground_state": {"method": "r²SCAN+rVV10", "program": "dft", "energy_above_hull_meV_per_atom": 28}, "notes_on_the_results": {"notes": ["By their coarse meshes of k-points, the list's energies can be several meV off.", "The runs in the list of orders had another structure, spin state or filling of the orbitals than the ground state, so their energies don't measure the coupling of its spins.", "The crystal's relaxation moved far from the starting structure.", "The crystal's relaxation began in space group R3 with 10 atoms in the primitive cell, and ended within 0.03 Å of the higher symmetry of space group R-3.", "The magnetic order is undecided, since the lowest states are too close to rank with confidence. One of them has opposed spins and no net moment, and the values are for another.", "This is the lowest state found from 20 collinear starts. The list's distances and energies, per Pu, are from rougher runs with fewer k-points, on one structure close to the final one. With the two compared states relaxed and with the full k-points, the best other state (spins opposed in half of the pairs at 7.01 Å and all at 7.93 Å) lies within 0.1 meV per Pu of it. The list leaves out further states, from −9.8 up.", "The starting structure's symmetry leaves electrons in a partly filled degenerate level, so strains that split it were tried too, and led to this state.", "Parallel spins gain 298 meV per Pu on leaving the crystal's symmetry, under which the electrons share a degenerate level's orbitals equally. That comes from filling some of those orbitals rather than others, together with the distortion, and mostly from the filling if the atoms hardly move.", "Spin–orbit coupling, which the search of orders leaves out, splits an f shell's levels by itself, so the real crystal may gain nothing by distorting.", "A distortion to a lower symmetry strains the crystal by up to 0.4%, which is averaged out in the structure that is given. Before that averaging, Pu has 6 Br (4 at 2.87 and 2 at 2.90 Å)."]}}